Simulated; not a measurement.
{"formula": "Sr2Ca3Ag2", "space_group": "C2/m", "property": "Bader charges", "method": {"name": "r²SCAN, with Bader's analysis of the density", "program": "our DFT code", "known_error": "In our tests on over 100 crystals, our DFT code's and VASP's mean charges of an element differed by 0.01 e in the median, and by about 0.3 e at most, in perchlorates, where our DFT code's match a calculation with all the electrons."}, "notes": ["Sites are numbered by element in the order of the structure's list, and are given only where an element's atoms differ by 0.05 e or more.", "A Bader charge is not an oxidation state: in a salt it's usually smaller, and in an alloy it also counts how the atoms share the space.", "Our own script averages the atoms' charges, and gives any maximum of the density on a bond between two like atoms of a non-metal or metalloid to those atoms.", "Electrons between the atoms, as in an electride, count as an atom's unless the density has a maximum there."], "structure": {"cell": {"a": 13.303, "b": 4.312, "c": 9.798, "beta": 115.07}, "sites": [["Sr", "4i", 0.3414, 0, 0.1994], ["Ca", "2a", 0, 0, 0], ["Ca", "4i", 0.1244, 0, 0.4332], ["Ag", "4i", 0.3401, 0, 0.7732]], "relaxed_in": "r²SCAN", "starting_structure": "a calculated one from the Alexandria database"}, "values": {"mean_charges_e": {"Sr": 1.11, "Ca": 0.82, "Ag": -2.34}, "charges_of_unlike_sites_e": {"Ca1": 0.88, "Ca2": 0.79}, "mean_basin_volumes_Å3": {"Sr": 28.2, "Ca": 28.1, "Ag": 57.0}}, "ground_state": {"method": "r²SCAN", "program": "our DFT code", "energy_above_hull_meV_per_atom": 18, "magnetic_order": "none"}, "run_times": {"this_property": ["Our DFT code, r²SCAN single point with Bader charges (7 atoms, 400 k-points): 11 s on 16 vCPUs (AMD EPYC)."]}}